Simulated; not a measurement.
{"material": "rutile TiO₂ with 1 Al for Ti and 1 F for O in 8 formula units, in the lowest arrangement found, as a (110) film clamped to the lattice of RuO₂", "wanted": "its permittivity, soft modes and gap, as a capacitor's dielectric", "series": ["rutile TiO₂ with 1 Al for Ti in 8 formula units, made neutral, in the lowest arrangement found, as a (110) film clamped to the lattice of RuO₂: what makes it neutral changes", "rutile TiO₂ with 1 Al for Ti and 1 F for O in 8 formula units, in the lowest arrangement found, as a (hkl) film clamped to the lattice of RuO₂: the film's plane changes", "rutile TiO₂ with 1 Al for Ti and 1 F for O in 8 formula units, in the lowest arrangement found, as a (110) film clamped to the lattice of an electrode: the electrode changes"], "method": "Plane-wave PAW DFT in VASP 6.6.1 (a patched build, r10), at 0 K and without spin, in a neutral periodic cell, Ti₇AlO₁₅F. It has a cutoff of 600 eV, mostly the GW potentials, a correction for Pulay stress, and 16 k-points, moved a quarter of a step off Γ. The learned potential PET-MAD relaxed all 5 distinct arrangements of the added and missing atoms, and the film keeps the stress-free cell's. It then searched for distortions from 33 shaken starts, and PBEsol relaxed its lowest minimum. The arrangements had two searches, of which the second and longer favoured symmetric ones, and replaced the first only if PBEsol put it 3 meV per formula unit lower. Each functional relaxed the atoms and the lattice itself, and went on downhill wherever a vibration at Γ was unstable, alone or with a strain, whose stiffness was taken from the learned potential. So only distortions with this cell's period were tried. The film is a bulk cell with no surfaces, which can stretch and shear out of its plane. Its strain is counted from the stress-free cell's lattice in the same functional, with the shear that its dopants' order gives it, and is positive in tension. The electrode gives only its lattice, which is relaxed in that functional without spin. The misfit is between the two crystals' lattices, each averaged to its ideal phase's symmetry. Force constants are by central differences: along all 69 directions in PBEsol, and along the soft and polar ones (11 in r²SCAN+rVV10 and 13 in the LDA) in the others, with PBEsol's between the rest. Optical permittivities and Born charges are by perturbation theory, which VASP doesn't have for meta-GGAs. So each permittivity that is labelled r²SCAN+rVV10 has that functional's structure and forces, but PBEsol's optical part and Born charges on that structure. For fields of 1 MV/cm, the atoms are relaxed at fixed strain under the field's forces on their zero-field Born charges, with the symmetry that the field leaves. Gaps are on a finer mesh through Γ. A hybrid's is for the r²SCAN+rVV10 structure, as PBEsol's gap there plus the hybrid's change from it on a coarse mesh. The dielectric-dependent hybrid is PBE0 with its share of exact exchange set to 1 over PBEsol's mean optical permittivity there.", "definitions": "Permittivities are relative and at fixed strain, for one domain with classical ions at 0 K, and have no part from moving walls, hopping defects or carriers. a, b and c are the conventional axes of the ideal rutile structure, as this cell deforms them. Where it shears them, values along a, b and c are along the three perpendicular directions that lie nearest to them. A mean is a third of the trace. A numerical range is for every force constant being 0.1 eV/Å² stiffer or softer, and a permittivity is given as over a value where a direction that carries a dipole is too flat to resolve. The permittivity between two fields is the change in electric displacement over the change in field, each applied to the relaxed cell. An axis's soft mode is the lowest transverse vibration that gives at least a tenth of the ions' permittivity along it, or else the one that gives most. Where several give about a tenth, a slight change in the forces can change which that is. Even with no strain, a film's plane can split equal vibrations, and so their share. A negative frequency is an imaginary one. A polar distortion is one that allows a polarisation which the ions on their ideal sites wouldn't, and may be only a dopant's off-centring. Shifts are from the nearest ideal sites, less the anions' mean shift. Their polarisation has no part from the electrons, and includes that of the atoms that move around a dopant or vacancy, which isn't ferroelectricity. Space groups hold within 0.012 Å, and coordinations are Hoppe's effective ones. A cell's framework is the bonds of the cations on Ti's sites, up to 1.3 times each one's mean length. The cell counts as its phase while it keeps most of the ideal framework's bonds, gains few others, and keeps roughly its shape, so it may be tilted, distorted, or rebuilt around a dopant.", "known_errors": ["Against measurements, where the first method is judged by marks that were set beforehand. In these checks alone, a cell with any polar distortion counts as having a 1/ε of 0, since none of the measured crystals is ferroelectric.", "1/ε of rutile, anatase, SnO₂ and GeO₂ at room temperature, in r²SCAN+rVV10, PBEsol and the LDA: 7 values are off by a mean 27%, 31% and 21%, or with signs −23%, −31% and −19% (mark 20%). That misses.", "1/ε of rutile, titanates and BaZrO₃ under 50 K, in r²SCAN+rVV10, PBEsol and the LDA: 6 values are off by a mean 32%, 49% and 31%, or with signs −27%, −49% and −2.7% (mark 20%). That misses.", "1/ε between undoped oxides or their axes, in r²SCAN+rVV10, PBEsol and the LDA: 20 changes are off by 23%, 24% and 26% of their mean size (mark 50%); the sign is right in 20, 20 and 20 of 20 (mark 80%). That passes. Scored again afterwards, with each polar cell's own permittivity: 20 changes are off by 24%, 26% and 26% of their mean size; the sign is right in 20, 19 and 20 of 20.", "1/ε with doping or alloying, in rutile, perovskites and MgO, where Al in rutile has only a sign, in r²SCAN+rVV10, PBEsol and the LDA: 7 changes are off by 132%, 122% and 136% of their mean size (mark 50%); the sign is right in 8, 5 and 7 of 10 (mark 80%). That misses. Scored again afterwards, with each polar cell's own permittivity: 7 changes are off by 62%, 72% and 63% of their mean size; the sign is right in 8, 6 and 7 of 10.", "Anatase's soft mode under strain, with no measurement on strained rutile, in r²SCAN+rVV10, PBEsol and the LDA: 3 changes are off by 113%, 121% and 62% of their mean size (mark 50%); the sign is right in 3, 3 and 3 of 3 (mark 100%). That misses.", "SrTiO₃'s permittivity between ±1 MV/cm at room temperature, from a fit that is probably extrapolated, and which of two directions in rutile a field lowers more, in r²SCAN+rVV10, PBEsol and the LDA: 1 value is off by 39%, 54% and 17%, or with signs 39%, 54% and 17% (mark 30%); the sign is right in 1, 1 and 1 of 1 (mark 100%). That misses.", "Undoped oxides' soft modes at room temperature, in r²SCAN+rVV10, PBEsol and the LDA: 11 values are off by a mean 17%, 27% and 15%, or with signs −14%, −27% and −9% (mark 15%). That misses.", "Lattice constants from rutile to RuO₂, IrO₂ and SnO₂, in r²SCAN+rVV10, PBEsol and the LDA: 6 changes are off by 10%, 17% and 16% of their mean size (mark 20%); the sign is right in 6, 6 and 6 of 6 (mark 100%). That passes.", "Undoped oxides' lattice constants at room temperature, in r²SCAN+rVV10, PBEsol and the LDA: 12 values are off by a mean 0.2%, 0.3% and 1.2%, or with signs −0.2%, −0.3% and −1.2% (mark 0.5%). That passes.", "Undoped oxides' optical permittivity, which for the first method is PBEsol's on its structure, in r²SCAN+rVV10, PBEsol and the LDA: 7 values are off by a mean 15%, 16% and 15%, or with signs 15%, 16% and 15% (mark 10%). That misses.", "Undoped oxides' gaps, mostly optical ones, in HSE06, the dielectric-dependent hybrid, r²SCAN+rVV10, PBEsol and the LDA: 18 values are off by a mean 8%, 6%, 29%, 42% and 40%, or with signs −2.6%, 3.0%, −29%, −42% and −40% (mark 10%); 11 changes are off by 38%, 20%, 38%, 48% and 43% of their mean size (mark 50%); the sign is right in 10, 11, 10, 9 and 10 of 11 (mark 80%). That passes.", "Undoped rutile TiO₂ is much too soft here. Its permittivity in r²SCAN+rVV10 is about 270 along a and 440 along c, against a measured 90 and 167 at room temperature, and 115 and 251 at 4 K (Samara and Peercy). So it probably turns polar too readily with strain or dopants. In PBEsol even the stress-free crystal distorts, by its vibration at (½, ½, ¼), which the real one doesn't.", "A ferroelectric cell's permittivity is that of one frozen domain. So a dopant or strain that makes it more polar can lower it here, and yet raise it at room temperature, by bringing the Curie point nearer. No such permittivity has a check against measurements.", "A finer k-mesh moved a soft mode's force constant by up to 0.1 eV/Å² in rutile, anatase and SrTiO₃, which is about 3% of a permittivity of 100, and 30% of one of 1,000. Equivalent axes can differ by as much. Four cases were repeated whole on finer meshes, which moved their gaps by under 1%.", "In the first 63 repeats in Quantum ESPRESSO, with other potentials, PBEsol's 1/ε differed by a median 3%. Soft crystals differed more: KTaO₃'s permittivity was about 330 here and 2,500 there, and BaO's 109 and 75.", "A doped cell is one arrangement, and not an average over them. So the arrangement, and the cell's shape, can decide the sign of a change, and of a trend with the share.", "The learned potential slightly favours polar forms. Of the first 135 cells that were searched again from another seed, two ended lower, by 1 and 4 meV per formula unit. "], "doubts": ["Some of these results are doubtful; see the notes after them."], "static_permittivity_normal_to_the_film": {"r²SCAN+rVV10": 138, "PBEsol": 151, "LDA": 145}, "static_permittivity_along_a_b_c": {"r²SCAN+rVV10": [105, 105, 141], "PBEsol": [109, 109, 117], "LDA": [111, 111, 157]}, "mean_static_permittivity": {"r²SCAN+rVV10": 117, "PBEsol": 112, "LDA": 126}, "principal_static_permittivities": {"r²SCAN+rVV10": [72.1, 93.3, 186], "PBEsol": [67.9, 79.9, 187], "LDA": [77.8, 107, 195]}, "optical_permittivity_along_a_b_c": {"PBEsol on the r²SCAN+rVV10 structure": [6.56, 6.56, 7.16], "PBEsol": [6.47, 6.47, 7.04], "LDA": [6.62, 6.62, 7.24]}, "normal to the film": {"static_permittivity's_numerical_range": {"r²SCAN+rVV10": [127, 153], "PBEsol": [135, 172], "LDA": [131, 164]}, "permittivity_between_fields_of_±1_MV_per_cm": {"r²SCAN+rVV10": 151, "PBEsol": 160, "LDA": 139}, "polarisation_gained_in_each_field_uC_per_cm2": {"r²SCAN+rVV10": [17.05, 9.49], "PBEsol": [18.38, 9.84], "LDA": [14.88, 9.55]}, "energy_stored_in_each_field_J_per_cm3": {"r²SCAN+rVV10": [7.75, 4.41], "PBEsol": [7.65, 4.55], "LDA": [6.61, 4.39]}}, "soft_mode_along_a_b_c_per_cm": {"r²SCAN+rVV10": [65, 65, 65], "PBEsol": [59, 59, 59], "LDA": [57, 57, 107]}, "its_share_of_the_ions'_permittivity": {"r²SCAN+rVV10": [0.22, 0.22, 0.11], "PBEsol": [0.25, 0.25, 0.15], "LDA": [0.24, 0.24, 0.67]}, "the_cell's_lowest_and_highest_optical_vibration_per_cm": {"PBEsol": [54, 830]}, "gap_eV": {"r²SCAN+rVV10": 2.49, "PBEsol": 2.13, "LDA": 2.09, "HSE06": 3.69, "dielectric-dependent hybrid": 3.47}, "dielectric-dependent_hybrid's_share_of_exact_exchange": 0.148, "space_group": {"r²SCAN+rVV10": "Cm, whose arrangement is itself polar", "PBEsol": "Cm, whose arrangement is itself polar", "LDA": "Cm, whose arrangement is itself polar"}, "a_b_c_A": {"r²SCAN+rVV10": [4.482, 4.482, 3.106], "PBEsol": [4.488, 4.488, 3.094], "LDA": [4.448, 4.448, 3.077]}, "angles_deg": {"r²SCAN+rVV10": [89.8, 89.8, 88.7], "PBEsol": [89.8, 89.8, 88.5], "LDA": [89.8, 89.8, 88.8]}, "volume_per_formula_unit_A3": {"r²SCAN+rVV10": 31.18, "PBEsol": 31.14, "LDA": 30.43}, "mean_polar_shift_of_Ti_along_a_b_c_A": {"r²SCAN+rVV10": [-0.012, -0.012, -0.139], "PBEsol": [-0.013, -0.013, -0.153], "LDA": [-0.01, -0.01, -0.129]}, "polarisation_of_the_ions'_shifts_by_formal_charges_uC_per_cm2": {"r²SCAN+rVV10": 24.4, "PBEsol": 27.2, "LDA": 23.2}, "as_a_film": {"normal_along_a_b_c": [0.71, 0.71, 0.0], "electrode's_a_c_A": {"r²SCAN+rVV10": [4.466, 3.106], "PBEsol": [4.466, 3.094], "LDA": [4.43, 3.077]}, "strain_of_a_c_that_sets_the_plane_percent": {"r²SCAN+rVV10": [-2.29, 5.54], "PBEsol": [-2.54, 5.42], "LDA": [-2.36, 5.59]}, "mean_stress_in_the_plane_GPa": {"r²SCAN+rVV10": 6.2, "PBEsol": 4.5, "LDA": 6.4}, "energy_over_the_stress-free_cell_meV_per_formula_unit": {"r²SCAN+rVV10": 94.1, "PBEsol": 84.5, "LDA": 94.0}}, "what_explains_them_in_r²SCAN+rVV10": {"by_element": {"Al": {"mean_bond_A": 1.916, "shortest_bond_A": 1.88, "coordination": 5.9, "largest_shift_A": 0.02, "mean_PBEsol_born_charge_along_a_b_c_e": [3.67, 3.67, 3.78]}, "Ti": {"mean_bond_A": 1.942, "shortest_bond_A": 1.799, "coordination": 5.4, "largest_shift_A": 0.24, "mean_PBEsol_born_charge_along_a_b_c_e": [5.96, 5.96, 6.53]}, "O": {"largest_shift_A": 0.06, "mean_PBEsol_born_charge_along_a_b_c_e": [-2.92, -2.92, -3.19]}, "F": {"largest_shift_A": 0.12, "mean_PBEsol_born_charge_along_a_b_c_e": [-1.63, -1.63, -1.61]}}, "framework's_bonds": {"ideal": 48, "lost": 0, "new": 0}, "valence_edge": {"over_the_mean_potential_at_the_oxygen_cores_eV": 122.7, "elements'_shares": {"O": 0.99}}, "conduction_edge": {"over_the_mean_potential_at_the_oxygen_cores_eV": 125.19, "elements'_shares": {"Ti": 0.94, "O": 0.06}}}, "changes": {"from": "rutile TiO₂ with 1 Al for Ti and 1 F for O in 8 formula units, in the lowest arrangement found, as a (110) film at 0% biaxial strain", "1000 over the static permittivity normal to the film": {"r²SCAN+rVV10": -4.8, "PBEsol": -4.9, "LDA": -2.9, "methods_agree_on_the_sign": "yes"}, "1000 over the mean static permittivity": {"r²SCAN+rVV10": -2.6, "PBEsol": 0.1, "LDA": -2.6, "methods_agree_on_the_sign": "too close to tell"}, "the permittivity between fields of ±1 MV/cm normal to the film": {"r²SCAN+rVV10": 21.0, "PBEsol": 12.0, "LDA": 27.0, "methods_agree_on_the_sign": "yes"}, "the gap, in eV": {"r²SCAN+rVV10": 0.06, "PBEsol": 0.06, "LDA": 0.05, "HSE06": 0.04, "dielectric-dependent hybrid": 0.02, "methods_agree_on_the_sign": "too close to tell"}}, "r²SCAN+rVV10_structure": {"cell_A": [[4.53, 4.53, 0.022], [4.432, -4.432, 0.0], [-4.484, -0.052, -6.223]], "fractional_positions": {"Al": "0.3686 0.8714 0.7429", "Ti": "0.1229 0.6354 0.2707; 0.8905 0.3876 0.7751; 0.2497 0.2593 0.5187; 0.6243 0.1393 0.2786; 0.0352 0.0033 0.0066; 0.7451 0.7542 0.5084; 0.5012 0.5015 0.0029", "O": "0.3733 0.1725 0.7451; 0.3733 0.5726 0.7451; 0.0556 0.7511 0.5022; 0.4444 0.7505 0.5010; 0.1195 0.3156 0.2398; 0.1195 0.9242 0.2398; 0.1959 0.4978 0.9956; 0.8735 0.0679 0.7448; 0.8735 0.6769 0.7448; 0.5490 0.2482 0.4965; 0.9418 0.2478 0.4957; 0.6235 0.4240 0.2424; 0.3088 0.9949 0.9898; 0.6235 0.8184 0.2424; 0.8034 0.4988 0.9975", "F": "0.6842 0.9868 0.9735"}}, "notes_on_the_results": {"doubts": ["In r²SCAN+rVV10 and PBEsol a field of 1 MV/cm seems to switch the cell to another polarisation or form, which may even lie slightly lower, so the permittivity between the fields includes that jump, and may not be reversible.", "In r²SCAN+rVV10, PBEsol and the LDA the cell is polar, so its permittivity may be a frozen ferroelectric's, and far from that at room temperature."]}, "run_times": ["a search with the learned potential PET-MAD, 3 runs (12 to 24 atoms): 31 to 152 s each on 16 vCPUs (AMD EPYC).", "a search with the learned potential PET-MAD (24 atoms): 161 s on 32 vCPUs (AMD EPYC).", "PBEsol relaxation in VASP, 8 runs (12 to 24 atoms): 224 to 398 s each on 16 vCPUs (AMD EPYC).", "PBEsol forces on displaced atoms in VASP, 16 runs (24 atoms): 599 to 1,368 s each on 16 vCPUs (AMD EPYC, Intel Xeon).", "r²SCAN+rVV10 relaxation in VASP, 3 runs (12 to 24 atoms): 988 to 1,119 s each on 16 vCPUs (AMD EPYC).", "PBEsol permittivity and Born charges by perturbation theory in VASP, 3 runs (24 atoms): 703 to 1,168 s each on 16 vCPUs (AMD EPYC, Intel Xeon).", "r²SCAN+rVV10 forces on displaced atoms in VASP, 8 runs (24 atoms): 639 to 1,068 s each on 16 vCPUs (AMD EPYC, Intel Xeon).", "r²SCAN+rVV10 relaxation under constant forces in VASP, 5 runs (24 atoms): 939 to 1,555 s each on 16 vCPUs (AMD EPYC, Intel Xeon).", "r²SCAN+rVV10 levels on a fine mesh in VASP (24 atoms): 615 s on 16 vCPUs (AMD EPYC).", "PBEsol relaxation under constant forces in VASP, 2 runs (24 atoms): 345 to 639 s each on 16 vCPUs (AMD EPYC).", "PBEsol levels on a fine mesh in VASP, 3 runs (24 atoms): 166 to 286 s each on 16 vCPUs (AMD EPYC).", "LDA relaxation in VASP, 3 runs (12 to 24 atoms): 398 to 514 s each on 16 vCPUs (AMD EPYC).", "LDA forces on displaced atoms in VASP, 6 runs (24 atoms): 154 to 544 s each on 16 vCPUs (AMD EPYC, Intel Xeon).", "LDA permittivity and Born charges by perturbation theory in VASP (24 atoms): 967 s on 16 vCPUs (AMD EPYC).", "LDA relaxation under constant forces in VASP, 2 runs (24 atoms): 362 to 479 s each on 16 vCPUs (AMD EPYC, Intel Xeon).", "LDA levels on a fine mesh in VASP (24 atoms): 151 s on 16 vCPUs (Intel Xeon).", "HSE06 single point in VASP, 2 runs (24 atoms): 399 to 687 s each on 32 vCPUs (AMD EPYC, Intel Xeon).", "dielectric-dependent hybrid single point in VASP (24 atoms): 581 s on 32 vCPUs (AMD EPYC)."]}